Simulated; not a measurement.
{"formula": "ZnSnAs2", "space_group": "I-42d", "property": "band gap's change with temperature", "method": {"name": "the non-adiabatic theory of Allen, Heine and Cardona, with r²SCAN's electrons and harmonic phonons from displaced atoms in a supercell, and a learned potential's thermal expansion", "program": "VASP 6.6.1, with our DFT code for the Born charges, the electronic permittivity and the expansion's effect on the gap; UPET 0.3.1 for the learned potentials; phonopy 4.13.0 to test the phonons; and our own scripts for the force constants, the longest polar waves, Fröhlich's estimate and the expansion", "known_error": "In our tests on tetrahedral group IV, III–V and II–VI semiconductors, 12 slopes near 300 K were typically 12% off measurement, mostly too gentle, and 15 zero-point shifts 40% off (most against the values in Miglio et al., arXiv:2011.12765), mostly too large in size, but other crystals may err far more: in LiH the method missed nearly all of the gap's measured fall from 0 to 300 K."}, "notes": ["Each shift, and each change of the cell, is from the static crystal, whose atoms are at rest. A band edge's shift is positive upward in energy. The edges' wave vectors are the ground state's, and a real or warm crystal may order its valleys otherwise. Excitons, spin–orbit coupling and the phonons' anharmonicity are left out.", "The thermal expansion is by the quasi-harmonic approximation to first order, in the learned potential PET-OMAD, on a structure that the potential relaxed and DFT didn't. Its strains are put on the cell that is given, and DFT gives their effect on the gap.", "Such potentials' expansions are typically 10 to 20% off measurement, and sometimes far more, and they often err on which axis expands more.", "The phonons were calculated in one supercell, of 64 atoms and with one wave vector for its electrons, and interpolated to a mesh of 16×16×16, with a correction for longer polar waves.", "The vibrations are calculated without rVV10, in the cell that was relaxed with it.", "The real gap of some compounds of divalent Sn widens with warming. If this is such a crystal, even the slope's sign may be wrong. After our tests, and with our DFT code, this method gave PbTe +0.03 meV/K in all and −0.08 at a fixed lattice, against a measured +0.3 to +0.5 (quoted in arXiv:1809.02643).", "Fröhlich's binding, αħω, is what the field of the polar phonons alone would give a carrier at its band edge, and is only for comparison. Its mass is the square of the mean of √m over directions and over the edge's bands, a polar phonon's energy from the edge.", "The gap at 300 K is the ground state's gap without spin–orbit coupling plus the shift, so it has that gap's error.", "The remaining notes are on the crystal's structure and ground state.", "With spin–orbit coupling a gap in r²SCAN+rVV10 is usually too narrow, so it needn't be nearer the real one than the gap without."], "caution": "Some of these results are doubtful; see the notes after them.", "structure": {"cell": {"a": 5.838, "c": 11.718}, "sites": [["Zn", "4a", 0, 0, 0], ["Sn", "4b", 0, 0, 0.5], ["As", "8d", 0.2261, 0.25, 0.125]], "relaxed_in": "r²SCAN+rVV10", "starting_structure": "a measured one from the Crystallography Open Database"}, "values": {"slope_at_300_K_meV_per_K": -0.27, "zero_point_shift_meV": -40, "shift_at_300_K_meV": -96, "change_from_0_to_300_K_meV": -56, "band_gap_at_300_K_in_r²SCAN+rVV10_eV": 0.28, "by_vibrations_at_a_fixed_lattice": {"slope_at_300_K_meV_per_K": -0.17, "zero_point_shift_meV": -21, "shift_at_300_K_meV": -58}, "by_thermal_expansion": {"slope_at_300_K_meV_per_K": -0.1, "zero_point_shift_meV": -19, "shift_at_300_K_meV": -38}, "valence_edge_at_a_fixed_lattice": {"at": "Γ", "slope_at_300_K_meV_per_K": 0.1, "zero_point_shift_meV": 12, "shift_at_300_K_meV": 33}, "conduction_edge_at_a_fixed_lattice": {"at": "Γ", "slope_at_300_K_meV_per_K": -0.07, "zero_point_shift_meV": -8, "shift_at_300_K_meV": -25}, "frohlich_coupling": {"hole": 0.12, "electron": 0.035}, "frohlich_binding_meV": {"hole": 4, "electron": 1}, "frohlich_mass_m_e": {"hole": 0.34, "electron": 0.029}, "mean_electronic_permittivity": 13.7, "mean_static_permittivity": 15.7, "mean_polar_phonon_meV": 30, "mean_phonon_meV": 20, "rms_displacement_along_one_axis_pm": {"Zn": {"0 K": 4.8, "300 K": 11.0}, "As": {"0 K": 4.2, "300 K": 9.4}, "Sn": {"0 K": 3.8, "300 K": 9.5}}, "volume_change_in_a_learned_potential_percent": {"0 K": 0.39, "300 K": 0.74}, "axes_change_at_300_K_in_a_learned_potential_percent": {"a": 0.21, "c": 0.32}}, "measured": ["The measured band gap is 0.75 eV, at an unstated temperature, taken here to be of the form with space group I-42d (quoted by Ghosh et al., arXiv:2401.16805, 2024).", "A measured gap includes the effects of vibrations and of spin–orbit coupling, which usually narrow it, and an optical one is lower again by the exciton's binding. Where the gap is indirect, a value that isn't said to be direct or indirect may be the lowest direct gap.", "Measured: band gap 0.73 eV.", "Measured: band gap 0.7 eV.", "Measured: electronic permittivity 13 (in the basal plane).", "Measured: static permittivity 15.6 (300 K)."], "ground_state": {"method": "r²SCAN+rVV10", "program": "our DFT code", "energy_above_hull_meV_per_atom": 0, "band_gap_eV": 0.38, "band_gap_with_spin_orbit_eV": 0.27, "magnetic_order": "none"}, "notes_on_the_results": {"notes": ["A second learned potential, PET-MAD, gives its own expansion, likewise of a structure that it relaxed, which moves the gap by −17 meV at 0 K and −38 meV at 300 K, with a slope of −0.111 meV/K.", "Halving that mesh moves the shifts at 0 and 300 K by 3 and 1 meV, and the slope by 0.01 meV/K.", "The gap is narrower than any on which the supercell's one wave vector has been tested, so that may screen the vibrations wrongly.", "In VASP's runs for the vibrations, the gap between the wave vectors of the ground state's edges is 0.39 eV before any shift.", "The remaining notes are on the crystal's structure and ground state.", "In r²SCAN+rVV10, a gap as narrow as this crystal's is often half the real one, or less."]}, "run_times": {"this_property": ["Our DFT code, r²SCAN single point (8 atoms, 200 k-points): 10 s on 4 vCPUs (AMD EPYC).", "Our DFT code, r²SCAN DFPT permittivity and Born charges with their ground state (8 atoms, 200 k-points, further k-points of its own for the field's response): 57 s on 16 vCPUs (AMD EPYC).", "The learned potential PET-OMAD, relaxation, and quasi-harmonic phonons in supercells (8-atom unit cell): 1.9 min on 4 vCPUs (AMD EPYC).", "Our DFT code, r²SCAN+rVV10 single point, 7 runs (8 atoms, 200 k-points): 8 to 11 s each on 4 vCPUs (AMD EPYC), summing to 68 s.", "Our DFT code, r²SCAN+rVV10 single point with band energies, 7 runs (8 atoms, 147 k-points, bands at 37 k-points): 12 to 15 s each on 4 vCPUs (AMD EPYC), summing to 94 s.", "The learned potential PET-MAD, relaxation, and quasi-harmonic phonons in supercells (8-atom unit cell): 3.3 min on 4 vCPUs (AMD EPYC)."]}}